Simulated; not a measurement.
{"formula": "YAg(CO3)2", "space_group": "C2/c", "property": "phonon spectrum", "method": {"name": "harmonic phonons by finite displacements in r²SCAN", "program": "The DFT code for the forces and phonopy 4.13 for the interpolation, with our own scripts for the force constants and sums", "known_error": "In our tests of r²SCAN on insulators without moments, the highest optical frequency at Γ, without any longitudinal shift, was typically 1.3% from the measured one (91 crystals) and the entropy at 298 K 1.2% (62), with nine in ten within about 6 and 4%, but one soft polar mode was 30% too low."}, "notes": ["The force constants are from frozen waves at 6 distinct wavevectors, on a superlattice that is at least 12 Å across.", "The LO–TO splitting is from Born charges and ε∞ found by perturbation theory with r²SCAN.", "The optical frequencies at Γ are without the shift of the longitudinal modes.", "The sums over the modes are given whether or not the crystal survives to each temperature, and leave out anharmonicity and thermal expansion.", "An instability between the calculated wavevectors could be missed, as could a weak one to a uniform strain.", "The Debye temperature is that of a Debye spectrum with the same mean frequency, and can lie far from the usual one, which rests on the sound waves.", "The dispersion's lines are in the reciprocal axes of the conventional cell, and run from Γ up to the wave that doubles the primitive cell. A point with * is interpolated, which is least sure for the lowest branches, and can make a real mode imaginary. At ζ = 0 the longitudinal modes have their shift for that direction.", "Wavevectors q are in the reciprocal axes of the conventional cell.", "The remaining notes are on the crystal's structure and ground state.", "r²SCAN puts Cu's and Ag's filled d levels too high, so such a compound's gap is typically 0.8 to 1.5 eV too narrow, and can close."], "values": {"has_imaginary_modes": false, "highest_frequency_cm-1": 1634, "optical_frequencies_at_gamma_cm-1": [49, 50, 54, 62, 82, 99, 104, 105, 128, 130, 135, 142, 154, 156, 156, 161, 162, 177, 180, 199, 200, 202, 204, 233, 242, 279, 280, 286, 294, 299, 319, 321, 326, 665, 670, 674, 681, 770, 771, 772, 784, 812, 816, 817, 819, 1113, 1114, 1116, 1122, 1360, 1389, 1398, 1420, 1519, 1526, 1547, 1561], "highest_longitudinal_frequency_at_gamma_cm-1": 1629, "frequencies_at_zone_boundary_cm-1": {"q = (1/2, 1/2, 0)": [36, 44, 50, 52, 54, 76, 88, 89, 97, 115, 118, 120, 126, 148, 149, 151, 162, 166, 170, 175, 181, 195, 204, 206, 216, 230, 252, 259, 274, 274, 289, 295, 300, 315, 325, 352, 668, 672, 674, 678, 762, 765, 772, 779, 815, 818, 818, 819, 1114, 1117, 1118, 1119, 1382, 1390, 1405, 1414, 1532, 1541, 1549, 1613], "q = (1/2, 1/2, 1/2)": [37, 38, 53, 54, 64, 72, 85, 90, 99, 112, 116, 122, 129, 145, 149, 156, 166, 167, 176, 181, 185, 189, 189, 198, 213, 233, 251, 266, 275, 285, 287, 292, 296, 312, 333, 340, 668, 672, 675, 678, 764, 766, 773, 776, 814, 816, 818, 822, 1113, 1114, 1119, 1121, 1375, 1377, 1412, 1413, 1527, 1544, 1575, 1594], "q = (0, 0, 1/2)": [42, 42, 45, 45, 63, 63, 88, 88, 92, 92, 117, 117, 123, 123, 150, 150, 152, 152, 169, 169, 183, 183, 204, 204, 215, 215, 240, 240, 281, 281, 294, 294, 308, 308, 326, 326, 669, 669, 677, 677, 767, 767, 782, 782, 814, 814, 819, 819, 1114, 1114, 1119, 1119, 1379, 1379, 1441, 1441, 1526, 1526, 1562, 1562], "q = (1, 0, 0)": [42, 50, 53, 55, 64, 81, 88, 91, 107, 108, 128, 134, 136, 146, 154, 164, 165, 167, 179, 179, 195, 214, 216, 225, 230, 236, 259, 262, 275, 277, 280, 283, 305, 316, 331, 335, 672, 674, 674, 676, 764, 764, 766, 766, 812, 816, 822, 823, 1114, 1117, 1118, 1119, 1373, 1378, 1401, 1418, 1512, 1519, 1597, 1634], "q = (1, 0, 1/2)": [47, 47, 51, 51, 85, 85, 97, 97, 112, 112, 124, 124, 139, 139, 154, 154, 173, 173, 189, 189, 191, 191, 211, 211, 231, 231, 256, 256, 268, 268, 282, 282, 316, 316, 344, 344, 673, 673, 674, 674, 761, 761, 768, 768, 814, 814, 822, 822, 1116, 1116, 1119, 1119, 1384, 1384, 1401, 1401, 1518, 1518, 1617, 1617]}, "dispersion_cm-1": {"(ζ, 0, 0)": {"ζ = 0": [0, 0, 0, 49, 50, 54, 62, 82, 99, 104, 105, 128, 131, 135, 142, 154, 156, 156, 161, 176, 177, 180, 199, 200, 202, 205, 233, 242, 279, 286, 294, 299, 314, 319, 326, 369, 665, 670, 674, 681, 770, 771, 772, 784, 812, 817, 817, 819, 1113, 1115, 1116, 1122, 1389, 1398, 1420, 1422, 1519, 1547, 1561, 1600], "ζ = 1/2*": [43, 48, 49, 53, 77, 82, 93, 98, 102, 105, 106, 129, 137, 142, 146, 148, 155, 156, 171, 178, 182, 195, 196, 207, 215, 232, 242, 257, 281, 284, 288, 298, 300, 311, 326, 358, 669, 671, 675, 680, 762, 767, 770, 776, 812, 817, 819, 821, 1115, 1116, 1118, 1121, 1380, 1388, 1411, 1420, 1520, 1527, 1581, 1615], "ζ = 1": [42, 50, 53, 55, 64, 81, 88, 91, 107, 108, 128, 134, 136, 146, 154, 164, 165, 167, 179, 179, 195, 214, 216, 225, 230, 236, 259, 262, 275, 277, 280, 283, 305, 316, 331, 335, 672, 674, 674, 676, 764, 764, 766, 766, 812, 816, 822, 823, 1114, 1117, 1118, 1119, 1373, 1378, 1401, 1418, 1512, 1519, 1597, 1634]}, "(0, ζ, 0)": {"ζ = 0": [0, 0, 0, 49, 51, 54, 62, 82, 99, 104, 120, 128, 130, 135, 142, 154, 156, 159, 161, 162, 177, 180, 199, 200, 204, 204, 233, 264, 279, 279, 286, 299, 319, 321, 326, 372, 666, 670, 674, 681, 770, 771, 772, 784, 816, 817, 819, 822, 1113, 1114, 1116, 1122, 1360, 1389, 1401, 1420, 1519, 1526, 1547, 1611], "ζ = 1/2*": [24, 45, 47, 54, 55, 91, 93, 93, 108, 110, 118, 123, 137, 144, 150, 151, 156, 163, 173, 175, 176, 190, 200, 205, 218, 218, 242, 263, 274, 283, 284, 311, 312, 317, 320, 353, 667, 672, 674, 679, 766, 766, 770, 777, 814, 818, 819, 823, 1113, 1115, 1118, 1120, 1366, 1382, 1411, 1411, 1519, 1534, 1558, 1622], "ζ = 1": [42, 50, 53, 55, 64, 81, 88, 91, 107, 108, 128, 134, 136, 146, 154, 164, 165, 167, 179, 179, 195, 214, 216, 225, 230, 236, 259, 262, 275, 277, 280, 283, 305, 316, 331, 335, 672, 674, 674, 676, 764, 764, 766, 766, 812, 816, 822, 823, 1114, 1117, 1118, 1119, 1373, 1378, 1401, 1418, 1512, 1519, 1597, 1634]}, "(0, 0, ζ)": {"ζ = 0": [0, 0, 0, 49, 50, 54, 63, 82, 99, 104, 105, 128, 132, 141, 142, 154, 156, 156, 161, 169, 177, 180, 199, 200, 202, 224, 233, 242, 279, 280, 286, 294, 299, 319, 326, 369, 665, 671, 674, 681, 770, 771, 772, 784, 812, 817, 818, 819, 1113, 1116, 1116, 1122, 1389, 1398, 1420, 1454, 1519, 1543, 1547, 1561], "ζ = 1/4*": [13, 31, 44, 52, 60, 65, 79, 83, 98, 105, 108, 112, 123, 133, 140, 151, 154, 158, 165, 174, 175, 189, 194, 206, 208, 221, 223, 248, 276, 280, 293, 296, 298, 320, 326, 350, 667, 670, 675, 679, 769, 769, 776, 784, 813, 816, 819, 819, 1113, 1116, 1116, 1122, 1382, 1389, 1427, 1454, 1518, 1539, 1551, 1564], "ζ = 1/2": [42, 42, 45, 45, 63, 63, 88, 88, 92, 92, 117, 117, 123, 123, 150, 150, 152, 152, 169, 169, 183, 183, 204, 204, 215, 215, 240, 240, 281, 281, 294, 294, 308, 308, 326, 326, 669, 669, 677, 677, 767, 767, 782, 782, 814, 814, 819, 819, 1114, 1114, 1119, 1119, 1379, 1379, 1441, 1441, 1526, 1526, 1562, 1562]}}, "density_of_states": {"bin_width_cm-1": 100, "percent_of_modes": [14, 24, 16, 6, 0, 0, 7, 7, 7, 0, 0, 7, 0, 4, 3, 5, 1]}, "mean_frequency_cm-1": 528, "mean_frequency_by_element_cm-1": {"Ag": 82, "Y": 184, "C": 1006, "O": 501}, "debye_temperature_of_the_mean_frequency_K": 1014, "widest_gap_cm-1": 293, "branch_groups": [{"branches": 36, "range_cm-1": [0, 372], "kinetic_energy_percent": {"O": 60, "Ag": 17, "Y": 17}}, {"branches": 4, "range_cm-1": [665, 681], "kinetic_energy_percent": {"O": 92}}, {"branches": 4, "range_cm-1": [759, 784], "kinetic_energy_percent": {"O": 91}}, {"branches": 4, "range_cm-1": [812, 823], "kinetic_energy_percent": {"C": 79, "O": 21}}, {"branches": 4, "range_cm-1": [1112, 1122], "kinetic_energy_percent": {"O": 98}}, {"branches": 4, "range_cm-1": [1360, 1481], "kinetic_energy_percent": {"C": 72, "O": 28}}, {"branches": 4, "range_cm-1": [1512, 1634], "kinetic_energy_percent": {"C": 71, "O": 29}}], "zero_point_energy_meV_per_atom": 98.3, "vibrational_free_energy_meV_per_atom": {"50 K": 98, "100 K": 95, "200 K": 84, "298 K": 65, "600 K": -22, "1000 K": -187}, "vibrational_entropy_J_per_K_mol_atoms": {"50 K": 2.5, "100 K": 7.1, "200 K": 15.0, "298 K": 20.9, "600 K": 33.9, "1000 K": 45.1}, "isochoric_heat_capacity_J_per_K_mol_atoms": {"50 K": 4.4, "100 K": 9.1, "200 K": 13.5, "298 K": 16.1, "600 K": 20.7, "1000 K": 23.0}, "isochoric_specific_heat_at_298_K_J_per_g_K": 0.509, "mean_on_site_force_constant_N_per_m": {"Ag": 71, "Y": 224, "C": 895, "O": 400}, "rms_displacement_along_one_axis_at_298_K_Å": {"Ag": 0.148, "Y": 0.084, "C": 0.097, "O": 0.125}, "rms_displacement_along_one_axis_at_0_K_Å": {"Ag": 0.051, "Y": 0.037, "C": 0.053, "O": 0.066}, "rms_displacement_by_axis_at_298_K_Å": {"Ag": {"a": 0.148, "b": 0.167, "c": 0.163}, "Y": {"a": 0.077, "b": 0.094, "c": 0.08}, "C": {"a": 0.095, "b": 0.104, "c": 0.097}, "O": {"a": 0.12, "b": 0.144, "c": 0.12}}}, "structure": {"cell": {"a": 9.583, "b": 8.234, "c": 7.195, "beta": 119.97}, "sites": [["Ag", "4e", 0, 0.0704, 0.25], ["Y", "4e", 0, 0.5873, 0.25], ["C", "8f", 0.239, 0.3642, 0.2792], ["O", "8f", 0.0932, 0.3753, 0.1169], ["O", "8f", 0.1537, 0.2151, 0.7327], ["O", "8f", 0.2364, 0.0565, 0.5526]], "relaxed_in": "r²SCAN", "starting_structure": "a calculated one from the Alexandria database"}, "ground_state": {"method": "r²SCAN", "program": "dft", "energy_above_hull_meV_per_atom": 9, "magnetic_order": "none"}, "notes_on_the_results": {"notes": ["The zone's boundary is listed only where a wave doubles the cell. The softest mode there has 41% of its kinetic energy on Y, 32% on O and 20% on Ag. O moves furthest."]}, "run_times": {"this_property": ["r²SCAN single point (20 atoms, 4×4×4 k-mesh): 12 s on 4 vCPUs (AMD EPYC).", "r²SCAN single point, 138 runs: from 5 s to 29 s (both of those: 20 atoms, 4×4×4 k-mesh) on 16 vCPUs (AMD EPYC), summing to 36 min.", "r²SCAN DFPT permittivity and Born charges with their ground state (20 atoms, 36 k-points, further k-points of its own for the field's response): 17 s on 16 vCPUs (AMD EPYC).", "phonopy, phonon spectrum and thermal properties from given force constants (20 atoms): 7 s on 4 vCPUs (AMD EPYC).", "phonopy, phonon density of states from given force constants (20 atoms): 4 s on 4 vCPUs (AMD EPYC).", "phonopy, phonon dispersion from given force constants (20 atoms): 2 s on 4 vCPUs (AMD EPYC).", "Together these used 9.7 vCPU-hours."]}}